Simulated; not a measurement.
{"formula": "KAgHfTe2Se", "space_group": "P2_1/m", "property": "point defect", "of": {"defect": "Ba on K's site"}, "method": {"name": "r²SCAN+rVV10 supercell at one k-point, searched from several starting structures in PBEsol, corrected for its size, and set against HSE06's band edges", "program": "VASP 6.6.1, with our DFT code for the band edges and the permittivity, and pydefect 0.10.1 for the correction"}, "notes": ["Only the nearest neighbours are listed, so longer bonds may be left out.", "The remaining notes are on the crystal's structure and ground state.", "r²SCAN+rVV10 puts Cu's and Ag's filled d levels too high, so such a compound's gap is typically 0.6 to 1.1 eV too narrow, and can close."], "caution": "Some of these results are doubtful; see the notes after them.", "structure": {"cell": {"a": 8.557, "b": 4.096, "c": 10.297, "beta": 109.94}, "sites": [["K", "2e", 0.2404, 0.25, 0.2254], ["Ag", "2e", 0.4261, 0.25, 0.8989], ["Hf", "2e", 0.8219, 0.25, 0.3454], ["Te", "2e", 0.4067, 0.25, 0.6268], ["Te", "2e", 0.7803, 0.25, 0.0597], ["Se", "2e", 0.9594, 0.25, 0.627]], "relaxed_in": "r²SCAN+rVV10", "starting_structure": "a calculated one from the Open Quantum Materials Database"}, "values": {"host_band_gap_eV": 0.62, "stable_charges": [1, 0], "transition_levels": [{"charges": "+1/0", "above_valence_band_eV": 0.59, "below_conduction_band_eV": 0.03, "kind": "shallow donor"}], "formation_energy_with_fermi_level_at_valence_band_top_eV": {"+1": 0.15, "0": 0.73}, "formation_energy_with_fermi_level_in_mid_gap_eV": 0.46, "growth_for_these_energies": {"favours_the_defect": "most", "chemical_potentials_from_elements_at_0_K_eV": {"Ba": -3.57, "K": -1.76}, "in_equilibrium_with": ["elemental Ag", "solid HfTe₂ from the Materials Project", "solid Ba₂HfTe₂Se₂ from our own calculations"]}}, "ground_state": {"method": "r²SCAN+rVV10", "program": "our DFT code", "energy_above_hull_meV_per_atom": 0, "magnetic_order": "none"}, "notes_on_the_results": {"notes": ["Charges from +1 to −1 were calculated, in a supercell of 48 atoms whose images lie 10.9 Å apart. There, at one mean-value k-point, away from Γ, VASP relaxed ten defect structures with PBEsol, and then, with r²SCAN+rVV10, the best at each charge that the defect held. A relaxation stops, often at its first step in the second functional, once it is predicted to gain under 4 meV more in the first or 8 meV in the second, and that gain is counted. One that runs out of steps may have up to 50 meV left. The size correction (after Kumagai and Oba) uses a static permittivity of 9 to 25 by axis, from our DFT code's perturbation theory with r²SCAN. That functional gives this crystal a direct gap of only 0.35 eV, so the permittivity is a rough one, from a coarse k-mesh that avoids the points of high symmetry.", "Aligned by the mean electrostatic potential, HSE06's valence-band top lies 0.20 eV below r²SCAN+rVV10's, and its conduction-band bottom 0.16 eV above r²SCAN+rVV10's, whose gap is 0.27 eV with the supercell's settings. These values leave out spin–orbit coupling, which narrows the ground state's gap by 0.04 eV. Unless it is said below, a deep level stays put while those edges move, so its depth changes by that edge's shift.", "The level (+1/0) is shallow: no deeper state of its electron was found by a search that began in PBEsol, and a hydrogen-like model with a calculated band mass of 0.52 free-electron masses binds it by roughly 0.033 eV.", "At a charge of +1, it has 2 Se at 3.36 Å, 6 Te at 3.52 to 3.88 Å and 2 Ag at 4.01 Å, where K had 2 Se at 3.35 Å, 6 Te at 3.53 to 3.89 Å and 2 Ag at 4.06 Å.", "At a charge of −1 the extra electrons spread widely from each of the search's usual starting structures that settled in PBEsol, whose conduction band lies too low. So four distorted starting structures were relaxed again at a k-point where that band lies 0.08 eV higher. None gave a settled structure with those electrons localised in the gap. A DX centre isn't ruled out."], "on_the_method": {"known_error": "Twenty donors' levels were 0.15 eV from measured ones on average, but the seven deeper than 0.1 eV were 0.4 off and the worst 1.4; formation energies were 0.5 eV off for Schottky and Frenkel pairs, nearly all in halides, and a like calculation of neutral oxygen vacancies was 0.8 eV off."}}, "run_times": {"this_property": ["Our DFT code, r²SCAN single point, 2 runs (12 atoms): 18 s (32 k-points) and 43 s (120 k-points) on 4 vCPUs (Intel Xeon).", "Our DFT code, r²SCAN single point with band energies, 2 runs (12 atoms, 72 k-points): 15 s (bands at 120 k-points) and 21 s (bands at 37 k-points) on 16 vCPUs.", "Our DFT code, r²SCAN single point with band energies (12 atoms, 70 k-points, bands at 4 k-points): 27 s on 4 vCPUs (Intel Xeon).", "Our DFT code, HSE06 single point with band energies, 2 runs (12 atoms, 48 k-points): 6.0 min (bands at 3 k-points) and 6.5 min (bands at 5 k-points) on 16 vCPUs (Intel Xeon).", "Our DFT code, HSE06 single point (12 atoms, 48 k-points): 2.9 min on 16 vCPUs (Intel Xeon).", "Our DFT code, r²SCAN DFPT permittivity and Born charges with their ground state (12 atoms, 30 k-points): 5.8 min on 16 vCPUs (Intel Xeon).", "Our DFT code, r²SCAN DFPT Γ-point phonons with their ground state (12 atoms, 30 k-points): 23 min on 16 vCPUs (Intel Xeon).", "pydefect, finite-size charge corrections, 9 runs: 2 to 3 s each on 4 vCPUs, summing to 23 s.", "Its runs, timed or not, include those on the perfect crystal, and any on an element, but not those behind its hull of competing phases."]}}